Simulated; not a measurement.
{"formula": "Zr6CN", "space_group": "P-31c", "property": "surface energy and work function", "of": {"face": "(1 0 -1 0)", "termination": "half a plane of Zr4N2, with Zr4C at 1.57 Å beneath it as cut"}, "method": {"name": "r²SCAN on a slab", "program": "dft", "known_error": "In our r²SCAN tests, work functions were 0.2 eV too low on average and up to 0.7 (37 faces of 16 crystals), and five elements' mean surface energies within 21% of measurement; compounds' are untested."}, "notes": ["The surface stress is rough: in our test on one face of a metal, it went from 0.8 to 1.9 N/m with the mesh and the thickness.", "The cut leaves half of one plane on each side, and a face that ends in a whole plane can have very different values.", "The cut breaks 43.0 Zr–Zr (3.21 to 3.45 Å) and 9.9 Zr–N (2.27 Å) bonds per nm², for the two new faces together.", "The slab is bare and stoichiometric. A learned potential (PET-OMat) chose its cut and starting positions, from which r²SCAN relaxed it. A reconstruction may have been missed, and no other thickness was tried."], "caution": "Some of these results are doubtful; see the notes after them.", "structure": {"cell": {"a": 5.715, "c": 10.59}, "sites": [["Zr", "12i", 0.0152, 0.3325, 0.1236], ["C", "2c", "1/3", "2/3", 0.25], ["N", "2b", 0, 0, 0]], "relaxed_in": "r²SCAN", "starting_structure": "a calculated one from the Alexandria database", "slab": {"atoms": 48, "thickness_A": 14.8, "surface_cell": {"a": 5.72, "b": 10.59, "gamma": 90.0}}}, "values": {"surface_energy_J_per_m2": 1.99, "work_function_eV": 3.22, "tensile_surface_stress_averaged_over_directions_N_per_m": 2.0, "outer_atoms_move_out_from_slab_middle_A": {"Zr": {"least": -0.12, "greatest": 0.02}, "N": -1.15}}, "ground_state": {"method": "r²SCAN", "program": "dft", "energy_above_hull_meV_per_atom": 67, "magnetic_order": "none"}, "notes_on_the_results": {"notes": ["Relaxing forms new Zr–N bonds of 2.42 Å in place of severed ones.", "It moves N atoms by up to 1.5 Å, so the values are of a face that has rearranged, and may no longer end as it was cut.", "Another cut of this face gives 2.07 J/m²."]}, "run_times": {"this_property": ["The learned potential PET-OMat, first guess at the structure, which DFT may not use (16 atoms): 7 s on 4 vCPUs (AMD EPYC).", "The learned potential PET-OMat, screening and relaxations of candidate slabs, 3 runs (at most 112 atoms): from 40 s (1 face) to 4.6 min (14 faces) on 16 vCPUs, summing to 6.2 min.", "r²SCAN relaxation in a fixed cell, 6 runs (cell with vacuum): from 15 s (16 atoms, 49 k-points, 5 steps) to 3.6 min (80 atoms, 12 k-points, 9 steps) on 16 vCPUs (AMD EPYC), summing to 11 min.", "r²SCAN single point, 10 runs: from 10 s (16 atoms, 100 k-points, cell with vacuum) to 3.4 min (80 atoms, 30 k-points, cell with vacuum) on 16 vCPUs (AMD EPYC), summing to 16 min.", "Together these used 8.8 vCPU-hours.", "These runs were for 6 cuts of its faces together."]}}